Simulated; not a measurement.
{"formula": "RbLaMnS3", "space_group": "Cmcm", "property": "magnetic ground state among collinear orders", "method": {"name": "r²SCAN+rVV10", "program": "dft", "known_error": "On insulators without a U in our tests, it told rightly whether a magnet has a net moment or is an antiferromagnet in 124 of 135, missed measured ordered moments by 0.4 μB on average, and gave an order to 9 of 22 that really have none. Its competing phases and elements may have used any of our builds. Put on one zero, their energies agreed within 0.13 meV per atom in nine of ten, but about one magnetic run in fifty ended in another state."}, "notes": ["The moments are spins alone, and a site's is that within a sphere whose radius is about 0.4 of its atom's shortest bond.", "A label such as S2 counts that element's sites, in the structure's order.", "Without a U, the gap in r²SCAN+rVV10 of a compound with moments on an open d shell can be several times too narrow."], "caution": "Some of these results are doubtful; see the notes after them.", "values": {"magnetic_order": "antiferromagnetic", "kind_of_order_is_decided_in_this_method": true, "net_moment_μB_per_formula_unit": 0.0, "site_moments_μB": {"Mn": [4.03, -4.03], "S2": [0.04, -0.04]}, "list_of_orders": [{"order": "the ground state's order (spins opposed in all of the Mn–Mn pairs at 4.23 Å, none at 5.72 Å and half at 7.45 Å)", "energy_meV_per_magnetic_atom": -54}, {"order": "spins opposed in all of the Mn–Mn pairs at 4.23 Å, half at 5.72 Å and half at 7.45 Å", "energy_meV_per_magnetic_atom": -53}, {"order": "spins opposed in all of the Mn–Mn pairs at 4.23 Å, all at 5.72 Å and half at 7.45 Å", "energy_meV_per_magnetic_atom": -52}, {"order": "spins opposed in none of the Mn–Mn pairs at 4.23 Å, all at 5.72 Å and none at 7.45 Å", "energy_meV_per_magnetic_atom": -22}, {"order": "parallel spins", "energy_meV_per_magnetic_atom": 0}]}, "structure": {"cell": {"a": 4.212, "b": 14.254, "c": 11.254}, "sites": [["Rb", "4c", 0, 0.2585, 0.25], ["La", "4a", 0, 0, 0], ["Mn", "4c", 0, 0.5368, 0.25], ["S", "4c", 0, 0.9455, 0.25], ["S", "8f", 0, 0.375, 0.5731]], "relaxed_in": "r²SCAN+rVV10", "starting_structure": "a calculated one from the Alexandria database"}, "ground_state": {"method": "r²SCAN+rVV10", "program": "dft", "energy_above_hull_meV_per_atom": 45}, "notes_on_the_results": {"notes": ["By their coarse meshes of k-points, the list's energies can be several meV off.", "Spins are opposed in all of the Mn–Mn pairs at 4.21 Å and in none at 5.72 Å. The spins form alternating (110) layers, 4.0 Å apart.", "This is the lowest state found from nine collinear starts. The list's distances and energies, per Mn, are from rougher runs with fewer k-points, on the structure relaxed from parallel spins. With the two compared states relaxed and with the full k-points, this state lies 57 meV per Mn below parallel spins. The list leaves out further states, from −21 up."]}}